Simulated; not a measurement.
{"formula": "Li6MnFe(CO3)2(PO4)2", "space_group": "Pm", "property": "Bader charges", "method": {"name": "r²SCAN+U (U = 1.7 eV on Mn and 2.5 eV on Fe), with Bader's analysis of the density", "program": "our DFT code", "known_error": "In our tests on over 100 crystals, our DFT code's and VASP's mean charges of an element differed by 0.01 e in the median, and by about 0.3 e at most, in perchlorates, where our DFT code's match a calculation with all the electrons."}, "notes": ["Sites are numbered by element in the order of the structure's list, and are given only where an element's atoms differ by 0.05 e or more.", "A Bader charge is not an oxidation state: in a salt it's usually smaller, and in an alloy it also counts how the atoms share the space.", "Our own script averages the atoms' charges, and gives any maximum of the density on a bond between two like atoms of a non-metal or metalloid to those atoms.", "The remaining notes are on the crystal's structure and ground state.", "In our tests on oxides, the gap in r²SCAN with a U missed measured ones by 0.5 eV on average, and was about as often too wide as too narrow.", "r²SCAN+U can choose the wrong magnetic order, or give one to a crystal that really has none."], "values": {"mean_charges_e": {"Li": 0.91, "Mn": 1.57, "Fe": 1.51, "C": 2.35, "P": 3.87, "O": -1.5}, "charges_of_unlike_sites_e": {"O1": -1.61, "O2": -1.35, "O3": -1.4, "O4": -1.6, "O5": -1.37, "O6": -1.34, "O7": -1.6, "O8": -1.36, "O9": -1.59, "O10": -1.4, "O11": -1.59, "O12": -1.6}, "mean_basin_volumes_Å3": {"Li": 3.4, "Mn": 10.2, "Fe": 10.0, "C": 3.4, "P": 2.8, "O": 15.4}}, "structure": {"cell": {"a": 4.949, "b": 6.4, "c": 8.529, "beta": 96.95}, "sites": [["Li", "1a", 0, 0, 0], ["Li", "1b", 0.3876, 0.5, 0.2062], ["Li", "2c", 0.4664, 0.2354, 0.8325], ["Li", "2c", 0.9229, 0.2702, 0.3712], ["Mn", "1a", 0.4159, 0, 0.4406], ["Fe", "1b", 0.9813, 0.5, 0.7695], ["C", "1a", 0.5346, 0, 0.1388], ["C", "1b", 0.8565, 0.5, 0.0623], ["P", "1a", 0.9286, 0, 0.6958], ["P", "1b", 0.4563, 0.5, 0.509], ["O", "1a", 0.0186, 0, 0.5314], ["O", "1a", 0.2853, 0, 0.1627], ["O", "1a", 0.6048, 0, 0.9982], ["O", "1a", 0.6137, 0, 0.6798], ["O", "1a", 0.7192, 0, 0.2606], ["O", "1b", 0.1066, 0.5, 0.039], ["O", "1b", 0.3603, 0.5, 0.6719], ["O", "1b", 0.6749, 0.5, 0.9389], ["O", "1b", 0.7721, 0.5, 0.5283], ["O", "1b", 0.784, 0.5, 0.2021], ["O", "2c", 0.0405, 0.1881, 0.798], ["O", "2c", 0.345, 0.3139, 0.4049]], "relaxed_in": "r²SCAN+U (U = 1.7 eV on Mn and 2.5 eV on Fe)", "starting_structure": "a calculated one from the Materials Project"}, "ground_state": {"method": "r²SCAN+U", "program": "our DFT code", "energy_above_hull_meV_per_atom": 57, "magnetic_order": "antiferromagnetic"}, "run_times": {"this_property": ["Our DFT code, r²SCAN+U single point with Bader charges (52 atoms, 72 k-points, spin-polarised): 2.5 min on 16 vCPUs (Intel Xeon)."]}}